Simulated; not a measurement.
{"formula": "HfCo3Ga2", "space_group": "Cmmm", "property": "relaxed structure and formation energy", "method": {"name": "r²SCAN", "program": "dft", "known_error": "On magnetic metals in our tests, it missed measured formation enthalpies by 0.08 eV per atom and volumes by 2% on average. Its competing phases and elements may have used any of our builds. Put on one zero, their energies agreed within 0.13 meV per atom in nine of ten, but about one magnetic run in fifty ended in another state."}, "notes": ["A learned potential took the relaxation's first steps, and DFT finished it. No distortion of lower symmetry was looked for, except any that an order of spins or orbitals brings, so the crystal may be unstable against one.", "The values with spin–orbit coupling rest on a further run, with no atom moved and the spins started along c. All the others leave it out.", "The hull is built from a list of measured and predicted phases of these elements, in the same method. Most of those were relaxed by a learned potential and then loosely by DFT, which in a few left the potential's cell as it was.", "In our tests the cohesive energies of 22 transition metals missed by 0.4 eV per atom on average, and a compound carries its elements' errors in proportion.", "The states at the Fermi level are averaged over about 0.1 eV.", "A label such as Co1 counts that element's sites, in the structure's order.", "The formation energy is relative to hcp Hf, ferromagnetic fcc Co (lower in r²SCAN than its usual form) and α-Ga.", "Our list of phases has no other structure of this formula, so none was compared.", "r²SCAN puts the magnetic metals Cr, Fe and Co too low in energy beside many of their compounds, so one that has been made can seem unstable, most of all where that element is among its competing phases. In our tests, the formation energies of CoSb, Co₂P, Zr₂Co, HfCo₂, FeGe, FeSi and Cr₃Si lay about 0.1 to 0.2 eV per atom above measured ones, but those of Pt's alloys with Cr or Fe (CrPt₃, FePt, FePt₃ and Fe₃Pt) lay about as far below.", "r²SCAN can give a metal moments that are too large, or that the real one lacks, and can choose the wrong order."], "values": {"formation_energy_eV_per_atom": -0.304, "energy_above_hull_meV_per_atom": 63, "cohesive_energy_eV_per_atom": 4.67, "band_gap_eV": 0.0, "states_at_fermi_level_per_eV_per_atom": 0.31, "unenhanced_sommerfeld_coefficient_mJ_per_K2_per_mol_of_atoms": 0.72, "density_g_per_cm3": 10.46, "volume_Å3_per_atom": 13.09, "magnetic_order": "antiferromagnetic", "kind_of_order_is_decided_in_this_method": true, "net_moment_μB_per_formula_unit": 0.0, "formation_energy_with_spin_orbit_eV_per_atom": -0.308, "band_gap_with_spin_orbit_eV": 0.0, "states_at_fermi_level_with_spin_orbit_per_eV_per_atom": 0.31, "dimensions_of_bonding": 3, "is_polar": false, "nearest_neighbours_Å": {"Co–Ga": 2.51, "Hf–Co": 2.57}, "neighbours": {"Hf": "8 Co (2 at 2.57, 4 at 2.62 and 2 at 2.70 Å), 4 Ga (2 at 2.89 and 2 at 2.95 Å) and 2 Hf at 3.14 Å", "Co1": "6 Ga (2 at 2.51, 2 at 2.53 and 2 at 2.65 Å), 2 Hf at 2.57 Å and 5 Co (1 at 2.64 and 4 at 3.00 Å)", "Co2": "5 Ga at 2.51 to 2.59 Å, 3 Hf (2 at 2.62 and 1 at 2.70 Å) and 6 Co at 2.74 to 3.04 Å", "Ga1": "8 Co (4 at 2.59 and 4 at 2.65 Å), 2 Ga at 2.89 Å and 4 Hf at 2.95 Å", "Ga2": "8 Co at 2.51 Å and 2 Ga at 2.89 Å", "Ga3": "8 Co (2 at 2.52, 2 at 2.53 and 4 at 2.54 Å), 2 Hf at 2.89 Å and 4 Ga (2 at 2.96 and 2 at 3.04 Å)"}, "lowest_mixture_of_other_formulas": [{"formula": "Co2HfGa", "space_group": "Fm-3m", "share_of_atoms": 0.667, "formation_energy_eV_per_atom": -0.457, "structure_is_from": "the Materials Project"}, {"formula": "CoGa", "space_group": "Pm-3m", "share_of_atoms": 0.333, "formation_energy_eV_per_atom": -0.189, "structure_is_from": "the Materials Project"}], "energy_above_that_mixture_meV_per_atom": 63}, "structure": {"cell": {"a": 4.263, "b": 12.77, "c": 5.773}, "sites": [["Hf", "4i", 0, 0.1595, 0], ["Co", "4k", 0, 0, 0.2715], ["Co", "8n", 0, 0.335, 0.2623], ["Ga", "2b", 0.5, 0, 0], ["Ga", "2c", 0.5, 0, 0.5], ["Ga", "4j", 0, 0.1693, 0.5]], "relaxed_in": "r²SCAN", "before_relaxation": {"source": "a calculated one from the Alexandria database", "space_group": "Cmmm", "cell": {"a": 4.256, "b": 12.713, "c": 5.86}, "sites": [["Hf", "4i", 0, 0.1598, 0], ["Co", "4k", 0, 0, 0.2733], ["Co", "8n", 0, 0.3356, 0.2611], ["Ga", "2b", 0.5, 0, 0], ["Ga", "2c", 0.5, 0, 0.5], ["Ga", "4j", 0, 0.1704, 0.5]]}}, "run_times": {"relaxation_and_ground_state": ["The learned potential PET-OMat, first guess at the structure, which DFT may not use (12 atoms): 11 s on 4 vCPUs (AMD EPYC).", "r²SCAN single point, 2 runs (12 atoms): 14 s (320 k-points, light settings) and 25 s (72 k-points, spin-polarised) on 4 vCPUs.", "r²SCAN single point, 38 runs (spin-polarised): from 9 s (12 atoms, 320 k-points, light settings) to 72 s (24 atoms, 280 k-points) on 16 vCPUs, summing to 20 min.", "r²SCAN relaxation, 3 runs (spin-polarised): from 21 s (12 atoms, 270 k-points, 5 steps) to 50 s (24 atoms, 144 k-points, 7 steps) on 16 vCPUs (AMD EPYC), summing to 1.7 min.", "r²SCAN single point with band energies (12 atoms, 576 k-points, bands at 244 k-points, spin-polarised): 53 s on 16 vCPUs (AMD EPYC).", "r²SCAN single point with density of states (12 atoms, 144 k-points, 1,152-point k-mesh for the density of states, spin-polarised): 45 s on 16 vCPUs (AMD EPYC).", "r²SCAN+SOC single point with density of states (12 atoms, 144 k-points, 1,152-point k-mesh for the density of states): 67 s on 16 vCPUs (AMD EPYC).", "Together these used 6.5 vCPU-hours."]}}